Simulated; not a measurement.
{"formula": "LiCuF3", "space_group": "Cc", "property": "relaxed structure and formation energy", "method": {"name": "r²SCAN", "program": "dft", "known_error": "On oxides and halides in our tests, it missed measured formation enthalpies by 0.07 eV per atom and volumes by 1% on average. Its competing phases and elements may have used any of our builds. Put on one zero, their energies agreed within 0.13 meV per atom in nine of ten, but about one magnetic run in fifty ended in another state."}, "notes": ["A learned potential took the relaxation's first steps, and DFT finished it. No distortion of lower symmetry was looked for, except any that an order of spins or orbitals brings, so the crystal may be unstable against one.", "The hull is built from a list of measured and predicted phases of these elements, in the same method. Most of those were relaxed by a learned potential and then loosely by DFT, which in a few left the potential's cell as it was.", "In our tests the cohesive energies of 22 transition metals missed by 0.4 eV per atom on average, and a compound carries its elements' errors in proportion.", "A label such as F1 counts that element's sites, in the structure's order.", "The formation energy is relative to bcc Li, fcc Cu and F₂ molecules.", "Its gap is called direct or indirect in the zone of the magnetic cell, which is twice as large as the crystal's primitive cell and folds its bands.", "r²SCAN can choose the wrong magnetic order, or give one to a crystal that really has none."], "caution": "Some of these results are doubtful; see the notes after them.", "values": {"formation_energy_eV_per_atom": -2.351, "energy_above_hull_meV_per_atom": 17, "cohesive_energy_eV_per_atom": 3.97, "band_gap_eV": 1.38, "gap_is_direct": false, "least_direct_gap_eV": 1.43, "density_g_per_cm3": 4.08, "volume_Å3_per_atom": 10.39, "magnetic_order": "antiferromagnetic", "kind_of_order_is_decided_in_this_method": true, "net_moment_μB_per_formula_unit": 0.0, "dimensions_of_bonding": 3, "is_polar": true, "nearest_neighbours_Å": {"Cu–F": 1.88, "Li–F": 1.9}, "neighbours": {"Li": "6 F (5 at 1.90 to 2.14 and 1 at 2.47 Å) [LiF₆ octahedron, uneven bonds, angles 69 to 110°]", "Cu": "6 F (4 at 1.88 to 1.96 and 2 at 2.26 to 2.27 Å) [CuF₆ octahedron, uneven bonds, angles 82 to 98°]", "F1": "2 Cu at 1.90 and 2.26 Å and 2 Li at 1.90 and 2.14 Å", "F2": "2 Cu at 1.88 and 2.27 Å and 2 Li at 1.91 and 2.10 Å", "F3": "2 Li at 1.95 and 2.47 Å and 2 Cu at 1.95 and 1.96 Å"}, "shortest_distances_of_other_pairs_Å": {"Li–Cu": 2.86, "Cu–Cu": 3.58, "Li–Li": 3.58}, "lowest_mixture_of_other_formulas": [{"formula": "CuF2", "space_group": "P2_1/c", "share_of_atoms": 0.6, "formation_energy_eV_per_atom": -1.833, "structure_is_from": "the Materials Project"}, {"formula": "LiF", "space_group": "Fm-3m", "share_of_atoms": 0.4, "formation_energy_eV_per_atom": -3.171, "structure_is_from": "the Materials Project"}], "energy_above_that_mixture_meV_per_atom": 17}, "structure": {"cell": {"a": 8.845, "b": 5.041, "c": 5.779, "beta": 126.29}, "sites": [["Li", "4a", 0, 0.2365, 0], ["Cu", "4a", 0.195, 0.2547, 0.6091], ["F", "4a", 0.1046, 0.0344, 0.8484], ["F", "4a", 0.2573, 0.4217, 0.3088], ["F", "4a", 0.4433, 0.0941, 0.8433]], "relaxed_in": "r²SCAN", "before_relaxation": {"source": "a calculated one from the Alexandria database", "space_group": "R3c", "cell": {"a": 5.121, "c": 14.033}, "sites": [["Li", "6a", 0, 0, 0], ["Cu", "6a", 0, 0, 0.2025], ["F", "18b", 0.0297, 0.3527, 0.2762]]}}, "notes_on_the_results": {"notes": ["The crystal's relaxation began in space group R3c with 10 atoms in the primitive cell, and didn't keep that symmetry.", "Through its 6 F, Li shares a face with 1 Cu, edges with 3 Cu, and corners with 6 Li (Li–F–Li 125 to 136°) and 3 Cu. Through its 6 F, Cu shares a face with 1 Li, edges with 3 Li, and corners with 3 Li and 6 Cu (Cu–F–Cu 132 to 137°).", "Another structure of this formula, one from the Materials Project in space group P2_1/c, lies 6 meV per atom above the crystal.", "Against the structure on which the magnetic orders were first compared, the lowest one's relaxation strains the crystal by up to 6.3% and shifts atoms by up to 0.17 Å.", "Without a U, the gap in r²SCAN of a compound with moments on an open d shell can be several times too narrow."]}, "run_times": {"relaxation_and_ground_state": ["The learned potential PET-MAD, first guess at the structure, which DFT may not use (10 atoms): 22 s on 4 vCPUs (Intel Xeon).", "r²SCAN single point, 6 runs (10 atoms): from 5 s (320 k-points, light settings) to 19 s (8×8×8 k-mesh, spin-polarised, light settings) on 4 vCPUs (AMD EPYC), summing to 59 s.", "r²SCAN single point, 12 runs (spin-polarised): from 5 s (20 atoms, 200 k-points, light settings) to 41 s (40 atoms, 128 k-points, light settings) on 16 vCPUs, summing to 3.2 min.", "r²SCAN relaxation, 8 runs (spin-polarised): from 7 s (20 atoms, 90 k-points, 2 steps) to 51 s (20 atoms, 98 k-points, 10 steps) on 16 vCPUs, summing to 3.1 min.", "r²SCAN single point with band energies, 2 runs (20 atoms, 200 k-points, spin-polarised): 16 s (bands at 97 k-points) and 27 s (bands at 23 k-points) on 16 vCPUs.", "Together these used 2.0 vCPU-hours."]}}